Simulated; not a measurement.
{"formula": "MnSnF6", "space_group": "R-3", "property": "quasiparticle band gap", "method": {"name": "G₀W₀ from r²SCAN, without phonons or spin–orbit coupling, but for the values that name the coupling", "program": "VASP 6.6.1", "known_error": "In our tests on 16 magnetic insulators of 3d metals, G₀W₀ from r²SCAN missed the measured gap, mostly an optical one, by 0.35 eV on average and by 1.1 at worst, and was usually too narrow."}, "notes": ["The d orbitals of Mn are filled as in the ground state, but neither r²SCAN nor G₀W₀ has a U.", "Whether the gap is direct is judged in the zone of the magnetic cell, which is twice as large as the crystal's primitive cell and folds its bands.", "Excitations within a partly filled d shell can absorb light far below this gap.", "VASP gives the quasiparticle levels, in the ground state's magnetic order, and our own scripts extrapolate them in k-points and basis and interpolate them between k-points.", "The remaining notes are on the crystal's structure and ground state.", "r²SCAN+U can choose the wrong magnetic order, or give one to a crystal that really has none."], "caution": "Some of these results are doubtful; see the notes after them.", "values": {"band_gap_eV": 5.61, "gap_type": "direct, or nearly so", "least_direct_gap_eV": 5.61, "numerical_error_eV": 0.16, "band_gap_with_spin_orbit_eV": 5.62, "band_gap_in_r²SCAN_eV": 2.28, "quasiparticle_weight_at_valence_top": 0.75, "quasiparticle_weight_at_conduction_bottom": 0.85}, "structure": {"cell": {"a": 5.291, "c": 14.319}, "sites": [["Mn", "3a", 0, 0, 0], ["Sn", "3b", 0, 0, 0.5], ["F", "18f", 0.0121, 0.3842, 0.2468]], "relaxed_in": "r²SCAN+U (U = 1.7 eV on Mn)", "starting_structure": "a calculated one from the Materials Project"}, "ground_state": {"method": "r²SCAN+U", "program": "our DFT code", "energy_above_hull_meV_per_atom": 0, "band_gap_eV": 3.01, "band_gap_with_spin_orbit_eV": 3.01, "magnetic_order": "antiferromagnetic"}, "notes_on_the_results": {"notes": ["Other k-points, in another valley or along a flat band, lie so near an edge in energy that whether the gap is direct is too close to tell.", "By their charge within the atoms' spheres, the states at the top are 78% Mn d and 18% F p, and those at the bottom 22% Sn s, 14% F p and 11% F s. At the k-points that were calculated, the lowest empty level with 35% or more of its charge in d orbitals lies 3.33 eV above the bottom. It has 76% in them, with most on Mn. In r²SCAN that margin is 2.23 eV. In these runs r²SCAN's own gap is 2.28 eV. The electrons' permittivity ε∞, in the RPA on r²SCAN's orbitals, is 2.2 on the finest mesh. The quasiparticles' weights Z are 0.75 at the top and 0.85 at the bottom.", "Convergence: meshes of 4 and 8 k-points, with the screening and the empty bands cut off at 100 eV, put the two edge states 5.53 eV apart. Extrapolating the mesh changes that by −0.02 eV, and extrapolating the basis by +0.10 eV. These steps are numerical, and only their sum is G₀W₀'s gap. The basis's effect was found on a coarse mesh, in the chemical cell with parallel spins, with cutoffs of up to 400 eV, and carried to these states by a fit on their orbitals. The gap's numerical error is about ±0.16 eV, mostly from the basis.", "With spin–orbit coupling and the spins along c, the gap is 5.62 eV and the lowest empty d level lies 3.31 eV above the bottom. The shifts are those of like states in self-consistent r²SCAN+U, at the edges' k-points and others near them in energy. That run has a U of 4 eV, starts from the collinear filling of the d orbitals, and tries no other."]}, "run_times": {"this_property": ["Our DFT code, r²SCAN+U single point with band energies (16 atoms, 200 k-points, bands at 1 k-point, spin-polarised): 15 s on 16 vCPUs (AMD EPYC)."]}}